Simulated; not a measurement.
{"formula": "Mg2NiTa2O8", "space_group": "C2/c", "property": "electronic permittivity and Born charges", "method": {"name": "HSE06 perturbation theory, with the ions held, on the structure from r²SCAN+U (U = 2.4 eV on Ni), in its magnetic order", "program": "dft", "known_error": "In our tests of HSE06 on 15 magnetic insulators, beside four in which it gave no value or didn't finish, the electronic permittivity was typically 6% from the measured one, and no crystal's mean error was much over 10%, except in two compounds of Eu, whose values were 20 and 51% too high."}, "notes": ["The indices and the reflectance, at normal incidence, hold well below the gap and above the vibrations, and the polarisability is by Clausius and Mossotti's relation. A single permittivity is a mean over directions, and the single index and the reflectance follow from the mean electronic permittivity. The principal indices are listed lowest first, and the birefringence is their spread.", "Tensors have x along a and y in the plane of a and b, and a Born tensor is that of the atom at its site's listed position, with a row for each direction of the field. An element's sites are numbered in the structure's order.", "The structure's stability wasn't tested in HSE06.", "The values leave out spin–orbit coupling.", "The remaining notes are on the crystal's structure and ground state.", "In our tests on oxides of divalent Mn or Ni, the gap in r²SCAN with a U was mostly too narrow, by up to 1.8 eV.", "r²SCAN+U can choose the wrong magnetic order, or give one to a crystal that really has none."], "caution": "Some of these results are doubtful; see the notes after them.", "values": {"electronic_permittivity": 3.9, "refractive_index": 1.97, "principal_refractive_indices": [1.946, 1.962, 2.014], "birefringence": 0.068, "reflectance_below_the_gap": 0.107, "electronic_polarisability_Å3_per_formula_unit": 16.7, "electronic_permittivity_tensor": [[3.83, 0, 0.1], [0, 3.85, 0], [0.1, 0, 4.01]], "born_charges_e": [{"site": "Mg", "mean": 2.25, "tensor": [[2.59, -0.04, 0.01], [-0.16, 2.08, -0.14], [0.05, 0.33, 2.08]]}, {"site": "Ni", "mean": 2.45, "tensor": [[2.54, 0, 0.02], [0, 2.55, 0], [0.03, 0, 2.26]]}, {"site": "Ta", "mean": 5.54, "tensor": [[5.0, 0.01, 0.3], [-0.22, 5.42, 0.2], [0.33, -0.11, 6.22]]}, {"site": "O1", "mean": -2.17, "tensor": [[-2.14, -1.17, -0.77], [-1.18, -2.53, -0.65], [-0.75, -0.56, -1.84]]}, {"site": "O2", "mean": -2.35, "tensor": [[-1.62, -0.53, 0.47], [-0.45, -2.25, -0.81], [0.51, -0.86, -3.17]]}, {"site": "O3", "mean": -2.3, "tensor": [[-2.48, 0.24, 0.47], [0.25, -1.85, 0.44], [0.41, 0.49, -2.56]]}, {"site": "O4", "mean": -2.21, "tensor": [[-2.63, 0.8, -0.49], [0.92, -2.13, 0.43], [-0.56, 0.29, -1.86]]}]}, "structure": {"cell": {"a": 18.773, "b": 5.912, "c": 5.131, "beta": 89.84}, "sites": [["Mg", "8f", 0.228, 0.1425, 0.2459], ["Ni", "4e", 0, 0.1424, 0.25], ["Ta", "8f", 0.1144, 0.3335, 0.7451], ["O", "8f", 0.0582, 0.1216, 0.5859], ["O", "8f", 0.0694, 0.3875, 0.0832], ["O", "8f", 0.1858, 0.3974, 0.4563], ["O", "8f", 0.1906, 0.1453, 0.8827]], "relaxed_in": "r²SCAN+U (U = 2.4 eV on Ni)", "starting_structure": "a calculated one from the Materials Project"}, "ground_state": {"method": "r²SCAN+U", "program": "dft", "energy_above_hull_meV_per_atom": 28, "magnetic_order": "ferromagnetic", "kind_of_order_is_decided_in_this_method": false}, "notes_on_the_results": {"notes": ["The field's k-mesh was a little too coarse. So HSE06's response is corrected by half of the change that PBEsol+U shows from that mesh to a converged one, since HSE06's electronic permittivity changed by about that share in our tests. Uncorrected, the mean electronic permittivity is 3.89.", "The remaining notes are on the crystal's structure and ground state.", "The magnetic order is undecided, since the lowest states are too close to rank with confidence."]}, "run_times": {"this_property": ["HSE06 single point (26 atoms, 15 k-points, spin-polarised): 28 s on 16 vCPUs (AMD EPYC).", "HSE06 DFPT permittivity and Born charges with their ground state (26 atoms, 15 k-points, spin-polarised): 15 min on 32 vCPUs (AMD EPYC).", "PBEsol+U single point, 2 runs (26 atoms, spin-polarised): 18 s (36 k-points) and 29 s (128 k-points) on 4 vCPUs.", "PBEsol+U single point with band energies, 3 runs (26 atoms, 128 k-points, spin-polarised): from 38 s (bands at 10 k-points) to 5.7 min (bands at 61 k-points) on 4 vCPUs, summing to 7.1 min.", "PBEsol+U DFPT permittivity and Born charges with their ground state (26 atoms, 15 k-points, spin-polarised): 12 min on 4 vCPUs (Intel Xeon 6975P-C).", "PBEsol+U DFPT permittivity and Born charges with their ground state (26 atoms, 36 k-points, 192-point k-mesh for the field's response in a reduced basis, spin-polarised): 2.8 min on 32 vCPUs (AMD EPYC).", "Together these used 11 vCPU-hours."]}}